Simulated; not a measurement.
{"material": "amorphous SiO₂/largely crystalline HfO₂ with an oxide layer of 75% Al and 25% Y", "family": "dipole layers between amorphous silica and largely crystalline hafnia", "design": {"dopant": "Al", "codopant": "Y", "share": 25}, "added_cations_1e14_per_cm2": {"Al": 5.44, "Y": 1.81}, "method": "Learned potentials made this structure. NEP89 quenched the two films, and PET-MAD relaxed them, and then, with every mass set to 25 u, melted the middle of the stack at 5000 K, held it at 3200 K for 4.5 ps, cooled it to 1400 K in 9 ps and then to 100 K, and relaxed it. r²SCAN in our DFT code at 500 eV (PAW, Γ point, dipole correction) then relaxed it for up to 12 steps, towards 0.12 eV/Å. Atoms tagged 0 stayed where the potentials put them, and those tagged 2 moved as one body. The undoped stacks' and crystalline oxides' values were calculated beforehand in our DFT code, with the same PAW files. A threshold shift is the vacuum step of a blank, which is the same stack with a layer of HfO₂, less this stack's.", "check_against_measurements": {"summary": "This method missed its check against measured shifts twice. At first, against the stack with no layer, only three of La, Al, Y, Mg and Sc had the right sign, where four were asked. The blank was brought in after that, and Ti, Ta, Sr and three lanthanides were tried, the last with Y standing in for them in the melt. Differences between layers were then 0.32 V off (root mean square), where 0.25 was allowed and predicting no change gives 0.44. Against the blank, ten of the 11 shifts were too negative, and two of the three measured as positive weren't reproduced. The most negative shift was about twice the largest reported for it, and for the four new elements with negative measured shifts, differences were no better than predicting none. So the check supports a large change's direction, and not its size. Most measured doses are unknown, and two values are inferred from abstracts. The other elements, and the gap, thickness and energy, are unchecked.", "properties": {"threshold shift": {"bar": "missed, with differences between layers 0.32 V off, where 0.25 was allowed and predicting no change gives 0.44, and two of three measured positive shifts not reproduced", "least_change_taken_as_resolved": "0.75 V"}}}, "limits": "There is no silicon channel, gate metal or fixed charge, and the layer was put at the interface by hand. The potentials have no explicit long-range electrostatics. PET-MAD's energies favour large dipoles more than r²SCAN's do, so it probably exaggerates differences between layers. The slab's free faces can set its gap. The melt's height is fixed by an assumed volume for each oxide, which the added thickness mostly repeats.", "zero_of_the_shifts": "The blank only adds HfO₂ to HfO₂, which should shift nothing, yet its vacuum step lies 0.26 ± 0.05 V from that of the stack with no layer, for an unknown cause. So the zero of these shifts is unsure by about that much, and those from the blank were mostly more negative than the measured ones. This layer's mean shift is negative from the blank and positive from the stack with no layer, so the calculation doesn't show which way it moves a threshold.", "cells": 128, "threshold_shift_V": {"mean": -0.074, "standard_error": 0.081}, "added_thickness_angstrom": {"mean": 2.096, "standard_error": 0.021}, "slab_gap_r2SCAN_plus_HSE06_opening_eV": {"mean": 4.992, "standard_error": 0.048}, "energy_per_cation_from_crystalline_oxide_eV": {"mean": 0.257, "standard_error": 0.033}, "single_cells_shifts_V": [-0.3, -0.6, -0.57, 0.47, 0.25, -0.98, 0.91, -1.15, -1.22, -1.67, -0.12, -0.14, 0.2, 0.65, 0.21, 0.29, 0.26, 0.12, -0.47, -1.56, -1.13, -0.62, -0.11, -0.35, 0.11, 1.36, -0.76, -0.46, -1.3, 0.29, -0.37, -0.67, 0.69, 0.26, 1.34, -1.99, -0.73, 1.34, 0.41, -1.71, 1.03, 1.1, -0.56, 0.23, 0.69, 0.24, 0.65, 1.68, 0.82, -1.37, -0.26, -0.22, -1.51, 0.22, 0.79, 0.59, -0.09, -1.14, 0.58, -0.6, -2.32, -0.64, 0.59, -0.33, -0.4, -0.94, 1.29, 1.91, -0.04, -0.32, -0.16, 2.58, 1.2, -1.29, -0.37, -0.24, -0.43, -1.06, 0.36, -0.62, -0.48, 0.75, 0.17, 0.46, -0.0, -1.24, -0.01, 0.63, -0.86, -0.32, -0.9, -0.81, 2.14, 1.09, 0.57, -0.0, -1.29, 1.66, -0.11, -1.31, 0.72, -0.54, 0.93, 0.31, 0.86, 0.74, 0.34, -0.26, 0.38, -1.26, 1.15, -0.51, -2.33, 0.04, 0.58, -0.17, -0.6, -0.52, 0.13, 1.32, -1.13, 0.14, -0.54, 0.97, -1.57, -0.3, 0.13, -0.49], "report": "Means over 128 cells, each ± its standard error. Learned potentials melted, quenched and relaxed them, and r²SCAN relaxed their middles further.\nThreshold shift from the blank: −0.07 ± 0.08 V. Single cells scatter by 0.91 V, with quartiles of −0.61, −0.11 and +0.58 V.\nThat is a dipole of −0.03 ± 0.03 D for each added cation, counted positive where the hafnia's side is positive.\nFrom the stack with no layer, the shift would be +0.19 ± 0.08 V. The check against measurements didn't settle which zero is better. The two zeros give opposite signs here.\nFormal ionic charges on the same atoms, with no electronic screening, would give −0.52 ± 0.26 V from the blank.\nIn 4 of the cells, HSE06 at fixed atoms moves the shift by −0.01 ± 0.02 V. That isn't included.\nMeasured with Al alone, in other stacks: +40 mV for each 10¹⁴/cm² (Suarez-Segovia et al., IEEE Electron Device Letters), and +0.12 V for 0.56 nm of its oxide (Zheng et al., IEEE Transactions on Electron Devices, 2022).\nMeasured with Y alone, in other stacks: −0.14 V for 0.1 nm of its oxide, and −0.22 V for 0.7 nm (Zheng et al., IEEE Transactions on Electron Devices, 2022).\nAl: effective coordination number 4.1, with Al–O bonds of 1.79 Å. Of its oxygens, 39% also bind Si and 58% Hf. Its depths have a standard deviation of 1.8 Å.\nY: effective coordination number 5.0, with Y–O bonds of 2.25 Å. Of its oxygens, 45% also bind Si and 56% Hf. Its depths have a standard deviation of 1.7 Å.\nAgainst the stack with no layer, Si–O–Si bridges change by −2.1 ± 0.2 a cell, and oxygens on just one Si by +4.3 ± 0.4. Against the blank, whose HfO₂ itself opens about two bridges, they change by −0.1 ± 0.2 and +0.2 ± 0.4.\nThickness added to the stack with no layer: +2.10 ± 0.02 Å. The melt was held 2.12 Å taller, by an assumed 29.2 Å³ for each added cation with its oxygen, so this thickness mostly repeats an input.\nGap of the whole slab: 4.99 ± 0.05 eV, against 5.09 in the blank. It is r²SCAN's mean of 3.95 eV, plus the 1.05 eV that HSE06 adds in 4 of the cells.\nIn r²SCAN the highest filled state lies 95% on O, with 29% in the two unmelted outer layers. In r²SCAN the lowest empty state lies 51% on Hf, 44% on O, with 66% in the two unmelted outer layers. A state's shares are as our DFT code divides it among the atoms, and another division would give other shares.\nEnergy to take in a cation from Al₂O₃ (space group 167, relaxed in r²SCAN in VASP) and Y₂O₃ (space group 206, relaxed in r²SCAN in VASP): +0.26 ± 0.03 eV. It includes what the fast quench leaves in the glass.\nr²SCAN's root mean square force on the melted atoms was 0.18 eV/Å before it relaxed them. The largest force left in a cell has a median of 0.10 eV/Å, and is at most 1.36.", "run_times": ["melt and quench of 2 cells with the learned potential PET-MAD, 64 runs (164 atoms): 2,008 to 5,995 s each on 4 vCPUs (AMD EPYC, Intel Xeon).", "r²SCAN relaxation in our DFT code, 128 runs (164 atoms): 88 to 833 s each on 16 vCPUs (AMD EPYC, Intel Xeon).", "HSE06 single point in our DFT code, 4 runs (164 atoms): 411 to 614 s each on 16 vCPUs (AMD EPYC)."]}